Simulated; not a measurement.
{"formula": "Cu5GaGe", "space_group": "Cmcm", "property": "relaxed structure and formation energy", "method": {"name": "r²SCAN", "program": "dft", "known_error": "On alloys and other crystals with few anions or none in our tests, it missed measured formation enthalpies by 0.05 eV per atom and volumes by 1.5% on average. Its competing phases and elements may have used any of our builds. Put on one zero, their energies agreed within 0.13 meV per atom in nine of ten, but about one magnetic run in fifty ended in another state."}, "notes": ["A learned potential took the relaxation's first steps, and DFT finished it. No distortion of lower symmetry was looked for, except any that an order of spins or orbitals brings, so the crystal may be unstable against one.", "The hull is built from a list of measured and predicted phases of these elements, in the same method. Most of those were relaxed by a learned potential and then loosely by DFT, which in a few left the potential's cell as it was.", "In our tests the cohesive energies of 22 transition metals missed by 0.4 eV per atom on average, and a compound carries its elements' errors in proportion.", "The states at the Fermi level are averaged over about 0.1 eV.", "A label such as Cu1 counts that element's sites, in the structure's order.", "The formation energy is relative to fcc Cu, α-Ga and diamond Ge.", "Our list of phases has no other structure of this formula, so none was compared."], "values": {"formation_energy_eV_per_atom": 0.018, "energy_above_hull_meV_per_atom": 82, "cohesive_energy_eV_per_atom": 3.72, "band_gap_eV": 0.0, "states_at_fermi_level_per_eV_per_atom": 0.28, "unenhanced_sommerfeld_coefficient_mJ_per_K2_per_mol_of_atoms": 0.66, "density_g_per_cm3": 8.33, "volume_Å3_per_atom": 13.1, "magnetic_order": "none", "dimensions_of_bonding": 3, "is_polar": false, "nearest_neighbours_Å": {"Cu–Ge": 2.42, "Cu–Ga": 2.45}, "neighbours": {"Cu1": "2 Ge at 2.42 and 2.56 Å, 2 Ga at 2.49 Å and 8 Cu (4 at 2.52 and 4 at 2.70 Å) [cuboctahedron]", "Cu2": "2 Ga at 2.45 and 2.72 Å, 2 Ge at 2.50 and 2.72 Å and 7 Cu at 2.51 to 2.70 Å", "Ga": "10 Cu (4 at 2.45, 2 at 2.49 and 4 at 2.72 Å) and 2 Ge at 3.13 Å", "Ge": "10 Cu at 2.42 to 2.72 Å and 2 Ga at 3.13 Å"}, "lowest_mixture_of_other_formulas": [{"formula": "Cu5Ga", "space_group": "P-62m", "share_of_atoms": 0.857, "formation_energy_eV_per_atom": -0.075, "structure_is_by_analogy": true}, {"formula": "Ge", "share_of_atoms": 0.143}], "energy_above_that_mixture_meV_per_atom": 82}, "structure": {"cell": {"a": 7.531, "b": 4.984, "c": 9.77}, "sites": [["Cu", "4c", 0, 0.0942, 0.25], ["Cu", "16h", 0.2283, 0.3556, 0.1164], ["Ga", "4a", 0, 0, 0], ["Ge", "4c", 0, 0.6087, 0.25]], "relaxed_in": "r²SCAN", "before_relaxation": {"source": "a calculated one from the Alexandria database", "space_group": "Cmcm", "cell": {"a": 7.577, "b": 5.117, "c": 9.819}, "sites": [["Cu", "4c", 0, 0.0939, 0.25], ["Cu", "16h", 0.2243, 0.3596, 0.1157], ["Ga", "4a", 0, 0, 0], ["Ge", "4c", 0, 0.6162, 0.25]]}}, "notes_on_the_results": {"notes": ["No lower state came from starting with parallel spins."]}, "run_times": {"relaxation_and_ground_state": ["The learned potential PET-MAD, first guess at the structure, which DFT may not use (14 atoms): 14 s on 4 vCPUs (AMD EPYC).", "r²SCAN single point, 4 runs (14 atoms): from 11 s (192 k-points, light settings) to 20 s (192 k-points, spin-polarised, light settings) on 4 vCPUs (Intel Xeon), summing to 63 s.", "r²SCAN single point (14 atoms, 480 k-points): 16 s on 16 vCPUs (Intel Xeon).", "r²SCAN relaxation (14 atoms, 216 k-points, 6 steps): 25 s on 16 vCPUs (Intel Xeon).", "r²SCAN single point with band energies (14 atoms, 256 k-points, bands at 223 k-points): 27 s on 16 vCPUs (Intel Xeon).", "Together these used 23 vCPU-minutes."]}}